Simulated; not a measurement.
{"formula": "Na2LiScBr6", "space_group": "R3", "property": "effective masses", "method": {"name": "r²SCAN+rVV10 without spin–orbit coupling or phonons, as the bare bands' conductivity masses, averaged over each edge's carriers at 300 K", "program": "The DFT code and BoltzTraP2 26.3.1"}, "notes": ["A carrier's mass is the harmonic mean over directions.", "The distance to the next band is the least at one k-point, among the states within 0.1 eV of the edge.", "Coordinates of k are in the reciprocal axes of the conventional cell.", "The remaining notes are on the crystal's structure and ground state.", "The gap of a halide in r²SCAN+rVV10 is typically 25 to 35% too narrow, by our tests."], "caution": "Some of these results are doubtful; see the notes after them.", "structure": {"cell": {"a": 7.064, "c": 18.653}, "sites": [["Na", "3a", 0, 0, 0], ["Na", "3a", 0, 0, 0.4932], ["Li", "3a", 0, 0, 0.2023], ["Sc", "3a", 0, 0, 0.6931], ["Br", "9b", 0.0035, 0.3821, 0.4387], ["Br", "9b", 0.0491, 0.7008, 0.2736]], "relaxed_in": "r²SCAN+rVV10", "starting_structure": "a calculated one from the Alexandria database"}, "values": {"electron_mass_mₑ": 10, "electron_masses_by_direction_mₑ": {"in the ab plane": 9.0, "along c": 15}, "electron_density_of_states_mass_mₑ": 14, "effective_density_of_conduction_states_at_300_K_per_cm3": 1.3e+21, "conduction_bottom_at": "zone-boundary point k = (0.5, 0, 0.5)", "distance_to_the_next_conduction_band_eV": 0.0, "hole_mass_mₑ": 2.0, "hole_masses_by_direction_mₑ": {"in the ab plane": 3.6, "along c": 1.0}, "hole_density_of_states_mass_mₑ": 2.4, "effective_density_of_valence_states_at_300_K_per_cm3": 9.1e+19, "valence_top_at": "Γ", "distance_to_the_next_valence_band_eV": 0.0}, "ground_state": {"method": "r²SCAN+rVV10", "program": "dft", "energy_above_hull_meV_per_atom": 23, "magnetic_order": "none"}, "notes_on_the_results": {"on_the_method": {"known_error": "We have no test on bands as narrow as its electrons', whose masses depend strongly on the functional, and whose real carriers often hop as small polarons, while in our tests the holes' masses of nine semiconductors were 13% off HSE06's."}}, "run_times": {"this_property": ["r²SCAN+rVV10 single point with band energies, 2 runs (10 atoms, 50 k-points): 8 s (bands at 9 k-points) and 15 s (bands at 40 k-points) on 4 vCPUs (Intel Xeon).", "r²SCAN+rVV10 single point with band energies, 4 runs (10 atoms, 50 k-points): from 9 s (bands at 93 k-points) to 33 s (bands at 320 k-points) on 16 vCPUs (Intel Xeon), summing to 83 s.", "BoltzTraP2, band interpolation and Boltzmann transport (10 atoms, 9 bands, 390 irreducible k-points): 19 s on 4 vCPUs (AMD EPYC).", "Together these used 25 vCPU-minutes."]}}